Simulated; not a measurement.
{"formula": "NaCaI3", "space_group": "P-6c2", "property": "orbital make-up of the electronic states", "method": {"name": "r²SCAN+rVV10, with Löwdin's projections of the states", "program": "our DFT code", "known_error": "In our tests on 61 crystals, our DFT code and VASP agreed within 0.05 eV on a centre and 1 point on a share nine times in ten, but another choice of orbitals often changes a share by 10 to 60% of itself, and typically moves a centre by 0.1 eV, or by 0.3 for an early metal's d and 0.7 for a metal's p."}, "notes": ["Our DFT code projects the states on free atoms' orbitals, made orthogonal by Löwdin's method, and our own script averages over energy, so counts and shares are approximate.", "A shell's centre is the mean energy of the middle 80% of its filled states, over all its element's atoms, and its marks are the means around their 10% and 90% points. Its count includes its share of the bonds, so a formally empty shell has one too.", "Energies are from the valence-band top, and states are counted down to −17 eV. A shell may have gaps between its marks, so its centre is a mean and needn't be a level. Weight in a distant band can pull a mark far out, and the centre too.", "The shares of the highest filled and the lowest empty state are means over any states that are degenerate with them. Those within 0.3 eV can differ, since a flatter band nearby can outweigh that state.", "The rest of the states lies in shells that aren't named, such as most elements' outer s, or in no orbital, as between the atoms. Most metals' empty p shells aren't projected on, so their neighbours' counts and shares take in part of that weight.", "The empty d shell of Ca is projected on for the shares, and not for the counts.", "The d shell of Ca is wide enough to take in part of the neighbours' states, so its weight in the filled states can be too high.", "These states are calculated without spin–orbit coupling, which would split I 5p.", "The remaining notes are on the crystal's structure and ground state.", "The gap of a halide in r²SCAN+rVV10 is typically 25 to 35% too narrow, by our tests.", "With spin–orbit coupling a gap in r²SCAN+rVV10 is usually too narrow, so it needn't be nearer the real one than the gap without."], "values": {"filled_shells": {"I 5p": {"electrons_per_atom": 5.7, "centre_eV": -1.22, "lower_mark_eV": -2.2, "upper_mark_eV": -0.4}}, "shares_within_0.3_eV_of_the_valence_band_top_percent": {"I 5p": 98, "Ca 3d": 1, "the rest": 1}, "shares_within_0.3_eV_of_the_conduction_band_bottom_percent": {"Ca 3d": 84, "I 5p": 5, "the rest": 11}, "shares_of_the_highest_filled_state_percent": {"I 5p": 99, "the rest": 1}, "shares_of_the_lowest_empty_state_percent": {"Ca 3d": 83, "I 5p": 4, "the rest": 13}}, "structure": {"cell": {"a": 7.555, "c": 7.658}, "sites": [["Na", "2a", 0, 0, 0], ["Ca", "2c", "1/3", "2/3", 0], ["I", "6k", 0.0027, 0.3415, 0.25]], "relaxed_in": "r²SCAN+rVV10", "starting_structure": "a calculated one from the Alexandria database"}, "ground_state": {"method": "r²SCAN+rVV10", "program": "our DFT code", "energy_above_hull_meV_per_atom": 44, "magnetic_order": "none"}, "run_times": {"this_property": ["Our DFT code, r²SCAN+rVV10 single point with density of states, 2 runs (10 atoms, 4×4×4 k-mesh, 648-point k-mesh for the density of states): 35 to 42 s each on 16 vCPUs (Intel Xeon).", "Of these, the runs added for the analysis of the shells (methods run: r²SCAN+rVV10) used 11 vCPU-minutes.", "Of these, the runs added for the analysis of the band edges (methods run: r²SCAN+rVV10) used 9.3 vCPU-minutes.", "A calculation may also rest on runs that weren't added for it."]}}